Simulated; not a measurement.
{"formula": "NiSe2", "space_group": "P-3m1", "property": "plasma frequency and Fermi velocity", "method": {"name": "r²SCAN+rVV10", "program": "The DFT code and BoltzTraP2 26.3.1", "known_error": "In our tests on 28 metals, its plasma frequencies missed the measured ones by 13% in the median and were mostly too high, most of all in the magnets Fe and FeSn, at 1.7 and 2.6 times the measured."}, "notes": ["BoltzTraP2 interpolated the bands from 1117 irreducible k-points. The sums over the Fermi surface are at 300 K, without spin–orbit coupling. The plasma frequency is Drude's, unscreened. All electrons are taken to have one mean free path λ, which isn't calculated. Correlations that make electrons heavier are left out."], "caution": "The crystal's structure or ground state is in some doubt; see the notes after the results.", "values": {"plasma_frequency_eV": 4.41, "rms_fermi_velocity_1e5_m_per_s": 5.66, "resistivity_times_mean_free_path_1e-16_ohm_m2": 15.0, "lowest_plasma_frequency_eV": 4.32, "highest_plasma_frequency_eV": 4.46, "resistivity_times_mean_free_path_along_best_axis_1e-16_ohm_m2": 15.0, "resistivity_times_mean_free_path_along_worst_axis_1e-16_ohm_m2": 15.1}, "structure": {"cell": {"a": 3.545, "c": 4.974}, "sites": [["Ni", "1a", 0, 0, 0], ["Se", "2d", "1/3", "2/3", 0.2453]], "relaxed_in": "r²SCAN+rVV10", "starting_structure": "a calculated one from the Open Quantum Materials Database"}, "ground_state": {"method": "r²SCAN+rVV10", "program": "dft", "energy_above_hull_meV_per_atom": 5, "magnetic_order": "none"}, "notes_on_the_results": {"notes": ["The plasma frequency is 4.46 eV in the ab plane and 4.32 along c, with a root mean square of 4.41. On their own k-mesh, these sums have 0.42 states per eV and atom at the Fermi level.", "The resistivity times λ is 15.1 × 10⁻¹⁶ Ω m² in the ab plane and 15.0 along c, with a harmonic mean of 15.0.", "The remaining notes are on the crystal's structure and ground state.", "The crystal lies 5 meV per atom above another structure of this formula, a measured one (COD 1537617) in space group Pa-3."]}, "run_times": {"this_property": ["r²SCAN+rVV10 single point with band energies, 4 runs (3 atoms, 972 k-points): from 8 s (bands at 182 k-points) to 13 s (bands at 320 k-points) on 4 vCPUs (AMD EPYC), summing to 42 s.", "r²SCAN+rVV10 single point with band energies (3 atoms, 972 k-points, bands at 1,117 k-points): 9 s on 16 vCPUs (AMD EPYC).", "BoltzTraP2, band interpolation and Boltzmann transport, 3 runs (3 atoms, 5 bands): from 11 s (423 irreducible k-points) to 17 s (1,117 irreducible k-points) on 4 vCPUs (Intel Xeon), summing to 40 s.", "Together these used 7.9 vCPU-minutes."]}}